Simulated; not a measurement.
{"formula": "Ti6VSb", "space_group": "Amm2", "property": "electric field gradients and quadrupole couplings", "method": {"name": "r²SCAN", "program": "dft", "known_error": "In our tests on 74 crystals, none a known magnet or with a U, 83 quadrupole couplings lay typically 10% from the measured ones, but small ones can be far off, and in four salts with nearly degenerate d orbitals Fe's Mössbauer splittings were mostly 1.6 to 3 times too large."}, "notes": ["The gradients are for atoms at rest. Vzz is the tensor's principal value of largest size. A coupling is the size of eQVzz/h, for the isotope's tabulated quadrupole moment Q (Stone, IAEA, INDC(NDS)-0833, 2021). A site's number counts its element's sites in the structure's order.", "Spin–orbit coupling is left out, which can move the gradients at and beside Sb. In our tests it moved some heavy elements' by next to nothing, and Bi's in Bi₂Se₃ by over half.", "The gradients are those of the magnetic state, whose order, uneven filling of the orbitals or slight distortion can give a site a gradient or an asymmetry that the structure's symmetry forbids. Where it makes a site's atoms differ, the largest is given. An NQR line leaves out the hyperfine field of that order, which would split it.", "The remaining notes are on the crystal's structure and ground state.", "r²SCAN can give a metal moments that are too large, or that the real one lacks, and can choose the wrong order."], "caution": "Some of these results are doubtful; see the notes after them.", "structure": {"cell": {"a": 4.666, "b": 6.264, "c": 9.597}, "sites": [["Ti", "2a", 0, 0, 0], ["Ti", "2b", 0.5, 0, 0.2636], ["Ti", "4d", 0, 0.2503, 0.2399], ["Ti", "4e", 0.5, 0.2251, 0.5259], ["V", "2a", 0, 0, 0.4722], ["Sb", "2b", 0.5, 0, 0.7906]], "relaxed_in": "r²SCAN", "starting_structure": "a calculated one from the Alexandria database"}, "values": {"sites": {"Ti1": {"Vzz_1e21_V_per_m2": -3.27, "asymmetry": 0.35, "isotope": "49Ti", "quadrupole_coupling_size_MHz": 19.6, "highest_NQR_line_MHz": 4.14}, "Ti2": {"Vzz_1e21_V_per_m2": 5.34, "asymmetry": 0.27, "isotope": "49Ti", "quadrupole_coupling_size_MHz": 31.9, "highest_NQR_line_MHz": 6.78}, "Ti3": {"Vzz_1e21_V_per_m2": 1.46, "asymmetry": 0.6, "isotope": "49Ti", "quadrupole_coupling_size_MHz": 8.69, "highest_NQR_line_MHz": 1.79}, "Ti4": {"Vzz_1e21_V_per_m2": 3.33, "asymmetry": 0.33, "isotope": "49Ti", "quadrupole_coupling_size_MHz": 19.9, "highest_NQR_line_MHz": 4.21}, "V": {"Vzz_1e21_V_per_m2": -0.66, "asymmetry": 0.68, "isotope": "51V", "quadrupole_coupling_size_MHz": 0.824, "highest_NQR_line_MHz": 0.168}, "Sb": {"Vzz_1e21_V_per_m2": 3.16, "asymmetry": 0.69, "Vzz_axis": "along b (towards a neighbouring Ti)", "isotope": "121Sb", "quadrupole_coupling_size_MHz": 41.5, "highest_NQR_line_MHz": 11.5}}}, "ground_state": {"method": "r²SCAN", "program": "dft", "energy_above_hull_meV_per_atom": 53, "magnetic_order": "antiferromagnetic"}, "notes_on_the_results": {"notes": ["By Löwdin's projections, Sb's p orbital along the axis of Vzz holds 1.29 electrons, and the two across it 1.32 each on average. These counts move charge from anions to cations, so they compare only between sites with like neighbours, and to about 0.03 electron. In our tests an imbalance of under 0.2 electron followed the gradient poorly.", "At Ti1, Ti2, Ti3, Ti4 and V, a coarser mesh of k-points may change the gradient by up to a quarter, or by 0.04 × 10²¹ V/m² where it is small.", "The remaining notes are on the crystal's structure and ground state.", "Against the structure on which the magnetic orders were first compared, the lowest one's relaxation shifts atoms by up to 0.08 Å."]}, "run_times": {"this_property": ["r²SCAN single point with electric field gradients, 2 runs (16 atoms, spin-polarised): 65 s (320 k-points) and 91 s (700 k-points) on 16 vCPUs (AMD EPYC).", "r²SCAN single point (16 atoms, 336 k-points, spin-polarised): 49 s on 16 vCPUs (AMD EPYC).", "Together these used 55 vCPU-minutes."]}}